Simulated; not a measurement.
{"formula": "Ti12CuIn3", "space_group": "P4/mmm", "property": "a calculation that gave no result", "of": {"calculation": "small strains"}, "method": {"name": "small strains, for the crystal as relaxed in r²SCAN", "program": "The DFT code for the ground state"}, "notes": ["The remaining notes are on the crystal's structure and ground state.", "r²SCAN can give a metal moments that are too large, or that the real one lacks, and can choose the wrong order."], "caution": "The crystal's structure or ground state is in some doubt; see the notes after the results.", "structure": {"cell": {"a": 4.168, "c": 16.377}, "sites": [["Ti", "1a", 0, 0, 0], ["Ti", "1b", 0, 0, 0.5], ["Ti", "2g", 0, 0, 0.2375], ["Ti", "4i", 0, 0.5, 0.1115], ["Ti", "4i", 0, 0.5, 0.3688], ["Cu", "1c", 0.5, 0.5, 0], ["In", "1d", 0.5, 0.5, 0.5], ["In", "2h", 0.5, 0.5, 0.2401]], "relaxed_in": "r²SCAN", "starting_structure": "a calculated one from the Alexandria database"}, "ground_state": {"method": "r²SCAN", "program": "dft", "energy_above_hull_meV_per_atom": 41, "magnetic_order": "ferrimagnetic", "kind_of_order_is_decided_in_this_method": false}, "notes_on_the_results": {"notes": ["A strained cell's electrons did not reach self-consistency.", "The remaining notes are on the crystal's structure and ground state.", "The magnetic order is undecided, since the runs disagree on how the lowest states rank."]}, "run_times": {"this_calculation": ["r²SCAN relaxation in a fixed cell for the elastic constants, 3 runs (16 atoms, 1,280 k-points, spin-polarised): from 3.9 min to 6.1 min (both of those: 4 steps) on 16 vCPUs (Intel Xeon), summing to 15 min.", "r²SCAN relaxation in a fixed cell for the elastic constants, with its SCF unconverged, 4 runs (16 atoms, 1,280 k-points, spin-polarised): 14 to 40 min each on 16 vCPUs (Intel Xeon), summing to 96 min.", "Together these used 30 vCPU-hours."]}}